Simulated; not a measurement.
{"formula": "Y4Mg5Co2", "space_group": "P2/m", "property": "altermagnetism and spin splitting", "method": {"name": "r²SCAN", "program": "dft", "known_error": "Its classing of a given order agreed with a second analysis for all 137 antiferromagnets in our tests, so it is as sure as the calculated order and structure."}, "notes": ["These values belong to the calculated collinear order, which may well not be the real one, and another order would have others.", "The remaining notes are on the crystal's structure and ground state.", "r²SCAN puts the magnetic metals Cr, Fe and Co too low in energy beside many of their compounds, so one that has been made can seem unstable, most of all where that element is among its competing phases.", "r²SCAN can give a metal moments that are too large, or that the real one lacks, and can choose the wrong order."], "values": {"is_altermagnet": false, "largest_spin_moment_within_a_sphere_μB": 1.32}, "structure": {"cell": {"a": 7.912, "b": 3.583, "c": 9.625, "beta": 95.11}, "sites": [["Y", "2m", 0.2879, 0, 0.5579], ["Y", "2m", 0.3337, 0, 0.1679], ["Mg", "1b", 0, 0.5, 0], ["Mg", "2n", 0.0474, 0.5, 0.3258], ["Mg", "2n", 0.3241, 0.5, 0.8586], ["Co", "2n", 0.4385, 0.5, 0.3771]], "relaxed_in": "r²SCAN", "starting_structure": "a calculated one from the Alexandria database"}, "ground_state": {"method": "r²SCAN", "program": "dft", "energy_above_hull_meV_per_atom": 66, "magnetic_order": "antiferromagnetic"}, "notes_on_the_results": {"notes": ["In the calculated order, spins are parallel out to 7.41 Å, and opposed in all of the Co–Co pairs at 7.53 Å and in none at 7.58 Å. The real crystal's pattern can be another.", "It isn't an altermagnet, since a translation takes one spin's atoms to the other's, which makes the two spins' bands the same at every k-point. None of the orders that were searched is one."]}}